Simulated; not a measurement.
{"formula": "Ba3Zn2Bi4", "space_group": "C2/m", "property": "plasma frequency and Fermi velocity", "method": {"name": "r²SCAN+rVV10", "program": "The DFT code and BoltzTraP2 26.3.1", "known_error": "In our tests on 28 metals, its plasma frequencies missed the measured ones by 13% in the median and were mostly too high, most of all in the magnets Fe and FeSn, at 1.7 and 2.6 times the measured."}, "notes": ["BoltzTraP2 interpolated the bands from 1513 irreducible k-points. The sums over the Fermi surface are at 300 K, without spin–orbit coupling. The plasma frequency is Drude's, unscreened. All electrons are taken to have one mean free path λ, which isn't calculated. Correlations that make electrons heavier are left out."], "structure": {"cell": {"a": 13.386, "b": 4.84, "c": 10.174, "beta": 112.61}, "sites": [["Ba", "2a", 0, 0, 0], ["Ba", "4i", 0.3769, 0, 0.3135], ["Zn", "4i", 0.3046, 0, 0.6479], ["Bi", "4i", 0.1031, 0, 0.3991], ["Bi", "4i", 0.2903, 0, 0.9158]], "relaxed_in": "r²SCAN+rVV10", "starting_structure": "a calculated one from the Alexandria database"}, "values": {"plasma_frequency_eV": 2.17, "rms_fermi_velocity_1e5_m_per_s": 3.61, "resistivity_times_mean_free_path_1e-16_ohm_m2": 43.1, "lowest_plasma_frequency_eV": 1.31, "highest_plasma_frequency_eV": 2.69, "resistivity_times_mean_free_path_along_best_axis_1e-16_ohm_m2": 31.5, "resistivity_times_mean_free_path_along_worst_axis_1e-16_ohm_m2": 78.6}, "ground_state": {"method": "r²SCAN+rVV10", "program": "dft", "energy_above_hull_meV_per_atom": 78, "magnetic_order": "none"}, "notes_on_the_results": {"notes": ["The plasma frequency is 2.69 eV at 19° from c, 2.26 along b and 1.31 at 19° from the normal to the bc plane, with a root mean square of 2.17. On their own k-mesh, these sums have 0.47 states per eV and atom at the Fermi level.", "The resistivity times λ is 31.5 × 10⁻¹⁶ Ω m² at 18° from c, 39.6 along b and 78.6 at 18° from the normal to the bc plane, with a harmonic mean of 43.1.", "The remaining notes are on the crystal's structure and ground state.", "Another structure of this formula, one built by analogy with a form of Ba₃Zn₂As₄, in space group C2/m too but with its atoms arranged differently, lies 58 meV per atom below the crystal."]}, "run_times": {"this_property": ["r²SCAN+rVV10 single point with band energies, 7 runs (9 atoms, 144 k-points): from 11 s (bands at 72 k-points) to 58 s (bands at 1,513 k-points) on 16 vCPUs, summing to 2.7 min.", "BoltzTraP2, band interpolation and Boltzmann transport, 4 runs (9 atoms, 4 bands): from 3 s (72 irreducible k-points) to 15 s (1,513 irreducible k-points) on 4 vCPUs (AMD EPYC), summing to 26 s.", "Together these used 44 vCPU-minutes."]}}